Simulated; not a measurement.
{"property": "formation energy and charge levels of a defect in a 2D semiconductor or insulator", "host": "monolayer HfS₂ (1T)", "formula": "HfS2", "defect": "an interstitial of N inside the layer", "symbol": "N_i", "series": ["Interstitials in monolayer HfS₂, with what is put in changing", "Monolayers with N as an interstitial, with the host changing"], "method": "Plane-wave PAW DFT in our DFT code, on a free-standing monolayer that repeats only in its plane, with no symmetry and no vibrations. r²SCAN+rVV10 made 77 rough relaxations in a cell of 36 sites at one k-point, from different sites, remade bonds, random moves and net spins, and from the lowest neutral shapes among 120 relaxations in a learned potential. The search had no starts from the learned potential PET-MAD. In 3,051 other cases its starts gave a neutral form over 0.1 eV (4% of a typical gap) below the other first starts' in 1.0%, and such a form of another defect in 2.4%. That test covered only neutral states. r²SCAN+rVV10 relaxed the lowest few at each charge in the main cell of 108 sites at Γ, and HSE06, which has no dispersion here, relaxed the lowest few of those, and each charge's shape at the next. r²SCAN+rVV10 also tried HSE06's lowest. rev-vdW-DF2 relaxed only r²SCAN+rVV10's lowest, or failing that HSE06's. Each of these three functionals has its own lattice, which is held. Forces were brought under 0.025 eV/Å. The charges from −2 to +2 were tried. The screened hybrid is a single point on HSE06's structure. It is r²SCAN with a share of exact exchange that follows the sheet's calculated screening, from 10% at short range to 100% at long range. Spin–orbit coupling is only in the values that name it, which are single points with any moment along the normal. Each listed charge's lowest state in the main cell was tested by our DFT code's search for lower electronic states. A charged cell is corrected to a lone defect by our own form of the dielectric-slab correction (after Komsa and others, Phys. Rev. X 4, 031044), with r²SCAN+rVV10's static polarisabilities and the far atoms' potentials.", "lab_check_and_known_error": "This kind missed its lab check for levels, sites and ionisation energies, and passed it for the type of doping. The levels were measured by tunnelling in Mo and W dichalcogenides on substrates, while these sheets are free, and are themselves uncertain by 0.1 to 0.35 eV. With spin–orbit shifts added, HSE06's one-electron levels missed 21 measured depths by 0.30 eV on average (14% of the gap, against a mark of 10%), mostly by being shallower, and ordered 87% of clearly different pairs rightly. Its charge transition levels missed 12 by 0.29 eV (15%), the screened hybrid's by 0.27 (14%), and both ordered only 55% rightly. HSE06 had the measured type of doping in 24 of 26 cases, and the site, shape or spin in 10 of 14, some of them measured on thicker crystals, and two hosts' ionisation energies missed by 3% on average. Before doubtful measurements were set aside those were 25 of 29, 10 of 15 and, for three hosts, 6%. No formation energy was checked against a measurement. In r²SCAN+rVV10, and mostly in Mo and W dichalcogenides, a cell about twice as large moved formation energies and levels by 0.02 eV on average (under 1% of the mean energy or gap), though a shallow carrier's can move by 0.2. In that functional VASP repeated 49 formation energies to 0.02 eV on average (0.7% of their mean size), and 99 levels to under 0.01 eV (0.3% of the gap). In 59 cases from across this kind, a search with three times the starts found an HSE06 state that was over 0.1 eV lower (4% of a typical gap) at 10 of 195 charges, by up to 0.85 eV, though at none in a Mo or W dichalcogenide.", "definitions": "A defect counts as named while its guests stay near their sites and no other atom leaves its own by most of a bond. Other defects of the same atoms, such as swaps, weren't searched in full. Charge transition levels are thermodynamic, between the lowest shapes and spins found at each charge, and include the weakly screened energy of charging a sheet in vacuum. Of the band gaps, only the screened hybrid's and G₀W₀'s have that energy too, so a level just beyond another method's edge (a negative depth) can be inside a free sheet's gap. The screened hybrid's depths can be a few tenths of an eV too large, as its gap is mostly wider than G₀W₀'s and lacks spin–orbit coupling. A substrate or a dielectric would narrow the gap, and make donors and acceptors shallower. A carrier spreads over the cell if its mean weight on the outer half of the atoms is over 60% of that on all. A charge that is only such a carrier isn't counted, and a method that doesn't hold a charge has no value for its levels. A defect that is positive at mid-gap acts as a donor, and one that is negative as an acceptor, while a neutral one may still be a deep trap. There two charges are given where a level lies within 0.1 eV, and a neutral defect's spread carrier counts as given up. The screening length is 2π times the in-plane polarisability. One-electron levels are Kohn–Sham eigenvalues above that method's valence band, aligned by the far atoms with no charge correction. They're among the ten bands on either side of the last filled one, less those that spread over the cell. Without spin or spin–orbit coupling each holds two electrons. HSE06's solid reservoirs have r²SCAN+rVV10's cells, which are scaled to its own minimum unless they hold layers, chains or molecules. In a limit that is rich in one of the host's elements, the monolayer sets the other's, and no further compound is considered. A method in which the monolayer is unstable against its elements has no such limits. Heights count from the bent sheet, and nearest atoms are in Å from the defect's middle, with z along the normal. Moments are Hirshfeld's. A small v is a vacancy.", "notes": ["In HSE06 and r²SCAN+rVV10 neutral N_i is metastable, since the same atoms are lower as another defect, which is described at the end. No barrier between them was calculated, and no other neutral value is of that form.", "In r²SCAN+rVV10 the level to the charge +2 lies well inside the valence band, and isn't listed.", "At the charge -2, r²SCAN+rVV10 didn't hold a further electron at the defect."], "host_values": {"lattice_constants_Å": {"HSE06": [3.649], "r²SCAN+rVV10": [3.633], "rev-vdW-DF2": [3.629]}, "bonds_in_HSE06_Å": {"Hf–S": [2.55]}, "band_gap_eV": {"HSE06": 2.18, "screened hybrid": 3.05, "r²SCAN+rVV10": 1.63, "rev-vdW-DF2": 1.22, "r²SCAN+rVV10 with spin–orbit coupling": 1.56, "G₀W₀ from r²SCAN, on HSE06's structure": 3.04}, "valence_band_from_the_vacuum_eV": {"HSE06": -7.06, "screened hybrid": -7.5, "r²SCAN+rVV10": -6.71, "rev-vdW-DF2": -6.52, "r²SCAN+rVV10 with spin–orbit coupling": -6.64}, "static_screening_length_in_r²SCAN+rVV10_Å": 101.8, "carriers_trapped_by_the_perfect_sheet": {"about": "In the same cells and methods, the sheet with no defect was searched for a pair of holes or of electrons that traps itself, from joined atoms and broken bonds, and in HSE06 for a single carrier, from a few distortions. A positive depth means that they are lower trapped than in the band, and a negative one that the state is metastable. No barrier to trapping was calculated, and none of this was checked against a measurement.", "states": [{"carriers": "two holes", "structure_in_HSE06": "Of the host's atoms, these have drawn together: S–S from 3.65 to 2.09 Å. Of the host's atoms, these have drawn apart: Hf–S from 2.55 to 3.66 Å (×2). The sheet bends by 0.2 Å across the cell.", "transition": "(+2/0)", "above_the_valence_band_eV": {"HSE06": -0.27, "screened hybrid": 0.06, "r²SCAN+rVV10": -0.7}}]}, "formation_energy_eV_per_formula_unit": {"HSE06": -5.32, "r²SCAN+rVV10": -5.21, "rev-vdW-DF2": -4.72}}, "formation_energy_when_neutral_eV": {"caution": "Some of these results are doubtful; see the notes after them.", "from N₂ gas": {"HSE06": 2.31, "r²SCAN+rVV10": 1.78, "rev-vdW-DF2": 1.42}, "notes_on_the_results": {"caution": ["A carrier spreads over the cell, so this value depends on the cell's size. In r²SCAN+rVV10 it moves by +0.22 eV from Γ to the zone's boundary. At the charge 0 the same atoms were 0.4 eV lower as another defect, in HSE06, which isn't counted."]}}, "energy_released_as_the_free_neutral_atom_joins_the_sheet_eV": {"HSE06": 2.59, "r²SCAN+rVV10": 3.01, "rev-vdW-DF2": 3.74}, "charge_with_the_Fermi_level_at_mid_gap": {"HSE06": "-1", "screened hybrid": "-1", "r²SCAN+rVV10": "-1", "rev-vdW-DF2": "-1"}, "charges_stable_within_the_gap": {"HSE06": [1, -1], "screened hybrid": [1, -1]}, "charge_transition_levels": [{"transition": "(+1/0)", "caution": "Some of these results are doubtful; see the notes after them.", "from_the_vacuum_eV": {"HSE06": -6.28, "screened hybrid": -6.41, "r²SCAN+rVV10": -6.66, "rev-vdW-DF2": -6.82, "r²SCAN+rVV10 with spin–orbit coupling": -6.72}, "above_the_valence_band_eV": {"HSE06": 0.78, "screened hybrid": 1.09, "r²SCAN+rVV10": 0.05, "rev-vdW-DF2": -0.3, "r²SCAN+rVV10 with spin–orbit coupling": -0.08}, "below_the_conduction_band_eV": {"HSE06": 1.4, "screened hybrid": 1.97, "r²SCAN+rVV10": 1.58, "rev-vdW-DF2": 1.52, "r²SCAN+rVV10 with spin–orbit coupling": 1.64}, "notes_on_the_results": {"caution": ["A carrier spreads over the cell at one of the two charges, so this value depends on the cell's size. In r²SCAN+rVV10 it moves by +0.14 eV from Γ to the zone's boundary. At the charge 0 the same atoms were 0.4 eV lower as another defect, in HSE06, which isn't counted. In HSE06 the charge 0 is never the lowest (negative U)."]}}, {"transition": "(0/-1)", "caution": "Some of these results are doubtful; see the notes after them.", "from_the_vacuum_eV": {"HSE06": -6.82, "screened hybrid": -6.84, "r²SCAN+rVV10": -6.5, "rev-vdW-DF2": -6.32, "r²SCAN+rVV10 with spin–orbit coupling": -6.44}, "above_the_valence_band_eV": {"HSE06": 0.24, "screened hybrid": 0.65, "r²SCAN+rVV10": 0.21, "rev-vdW-DF2": 0.2, "r²SCAN+rVV10 with spin–orbit coupling": 0.2}, "below_the_conduction_band_eV": {"HSE06": 1.94, "screened hybrid": 2.4, "r²SCAN+rVV10": 1.42, "rev-vdW-DF2": 1.02, "r²SCAN+rVV10 with spin–orbit coupling": 1.36}, "notes_on_the_results": {"caution": ["A carrier spreads over the cell, so this is a shallow, band-like level whose depth is mostly set by the cell's size, above all in the screened hybrid. In r²SCAN+rVV10 it moves by -0.14 eV from Γ to the zone's boundary. At the charge 0 the same atoms were 0.4 eV lower as another defect, in HSE06, which isn't counted. In HSE06 the charge 0 is never the lowest (negative U)."]}}, {"transition": "(+1/-1)", "from_the_vacuum_eV": {"HSE06": -6.55, "screened hybrid": -6.63, "r²SCAN+rVV10": -6.58, "rev-vdW-DF2": -6.57, "r²SCAN+rVV10 with spin–orbit coupling": -6.58}, "above_the_valence_band_eV": {"HSE06": 0.51, "screened hybrid": 0.87, "r²SCAN+rVV10": 0.13, "rev-vdW-DF2": -0.05, "r²SCAN+rVV10 with spin–orbit coupling": 0.06}, "below_the_conduction_band_eV": {"HSE06": 1.67, "screened hybrid": 2.19, "r²SCAN+rVV10": 1.5, "rev-vdW-DF2": 1.27, "r²SCAN+rVV10 with spin–orbit coupling": 1.5}}], "agreement_of_the_methods": "HSE06, r²SCAN+rVV10 and rev-vdW-DF2 agree on the sign of the formation energy from the elements, and span 0.89 eV, or 39% of the largest. HSE06, screened hybrid, r²SCAN+rVV10 and rev-vdW-DF2 agree on its charge at mid-gap. From the vacuum, the 4 functionals' (+1/0) levels span 0.54 eV, or 25% of HSE06's gap. From the vacuum, the 4 functionals' (0/-1) levels span 0.52 eV, or 24% of HSE06's gap. From the vacuum, the 4 functionals' (+1/-1) levels span 0.08 eV, or 4% of HSE06's gap.", "states": [{"charge": 1, "method": "HSE06", "net_spin_μB": 0, "structure": "One S lies 0.76 Å outwards and 0.87 Å sideways from a site of S, with 1 N at 1.68 Å, 1 S at 2.12 Å and 2 Hf at 2.66 and 3.03 Å. From it, that site's other neighbours are 1 Hf at 3.68 Å. One N lies 0.62 Å inwards and 0.13 Å sideways from a site of S, with 1 S at 1.68 Å and 3 Hf at 2.17 and 2.21 (×2) Å. Of the host's atoms, these have drawn apart: Hf–S from 2.55 to 3.75 Å. The sheet bends by 0.2 Å across the cell.", "Bader_charges_e": ["S +0.48", "N -1.62"], "one_electron_levels_in_the_gap_eV": {"HSE06": [], "r²SCAN+rVV10 with spin–orbit coupling": []}, "charge_correction_eV": 0.5, "nearest_atoms": ["S 0.42 0.21 -2.10", "N -0.42 -0.21 -0.71", "S 1.29 2.10 -1.66", "Hf -2.07 -1.33 0.13", "Hf 1.44 -1.27 -0.14", "Hf -0.41 1.71 0.40", "S -0.24 -2.44 1.47", "S -2.22 0.71 1.71", "S 1.62 0.72 1.52", "S 3.51 -0.37 -1.40", "S -2.07 2.81 -1.19", "S -3.89 -0.24 -1.31", "S -2.10 -3.35 -1.41", "S 1.51 -3.42 -1.47"]}, {"charge": 0, "method": "HSE06", "net_spin_μB": 1, "structure": "One N lies 0.88 Å from the sheet's middle plane, with 1 S at 1.69 Å and 3 Hf at 2.02 and 2.22 (×2) Å. Of the host's atoms, these have drawn apart: Hf–S from 2.55 to 3.67 Å. The sheet bends by 0.2 Å across the cell.", "Bader_charges_e": ["N -1.59"], "holes_spread_over_the_cell": 1, "one_electron_levels_in_the_gap_eV": {"HSE06": [], "r²SCAN+rVV10 with spin–orbit coupling": []}, "nearest_atoms": ["N 0.00 0.00 -0.97", "S -0.92 0.53 -2.28", "Hf 1.45 -0.84 0.17", "Hf -0.31 2.12 -0.39", "Hf -1.99 -0.79 -0.39", "S 1.47 1.35 1.41", "S -0.43 -1.95 1.41", "S -2.12 1.22 1.15", "S 3.34 0.12 -1.36", "S 1.57 -2.96 -1.36", "S 1.60 3.31 -1.59", "S -2.06 -3.04 -1.59"], "next_states_found": [{"higher_by_eV": {"HSE06": 1.17}, "net_spin_μB": 1, "structure": "One S lies 0.76 Å outwards and 0.87 Å sideways from a site of S, with 1 N at 1.68 Å, 1 S at 2.12 Å and 2 Hf at 2.66 and 3.03 Å. From it, that site's other neighbours are 1 Hf at 3.68 Å. One N lies 0.63 Å inwards and 0.13 Å sideways from a site of S, with 1 S at 1.68 Å and 3 Hf at 2.17 and 2.21 (×2) Å. Of the host's atoms, these have drawn apart: Hf–S from 2.55 to 3.75 Å. The sheet bends by 0.2 Å across the cell."}, {"higher_by_eV": {"HSE06": 1.19}, "net_spin_μB": 1, "structure": "One S lies 0.57 Å outwards and 0.97 Å sideways from a site of S, with 2 Hf at 2.50 and 2.64 Å. From it, that site's other neighbours are 1 Hf at 3.93 Å. One N lies 1.50 Å inwards and 0.72 Å sideways from a site of S, with 1 S at 1.80 Å and 3 Hf at 2.04, 2.06 and 2.50 Å."}]}, {"charge": -1, "method": "HSE06", "net_spin_μB": 0, "structure": "One N lies 0.86 Å from the sheet's middle plane, with 1 S at 1.69 Å and 3 Hf at 2.02 and 2.21 (×2) Å. Of the host's atoms, these have drawn apart: Hf–S from 2.55 to 3.67 Å. The sheet bends by 0.2 Å across the cell.", "Bader_charges_e": ["N -1.59"], "one_electron_levels_in_the_gap_eV": {"HSE06": [], "r²SCAN+rVV10 with spin–orbit coupling": []}, "charge_correction_eV": 0.45, "nearest_atoms": ["N 0.00 0.00 -0.93", "S -0.91 0.53 -2.25", "Hf 1.45 -0.84 0.21", "Hf -0.31 2.12 -0.36", "Hf -1.99 -0.80 -0.36", "S 1.48 1.35 1.45", "S -0.43 -1.95 1.45", "S -2.13 1.23 1.18", "S 3.34 0.12 -1.34", "S 1.56 -2.95 -1.34", "S 1.60 3.30 -1.56", "S -2.06 -3.03 -1.56"]}], "the_same_neutral_atoms_as_another_defect": {"lower_by_eV": {"HSE06": 0.4, "r²SCAN+rVV10": 0.14}, "method": "HSE06", "net_spin_μB": 1, "structure": "One N lies 0.80 Å from the sheet's middle plane, in line with a site of S along the normal, with 1 S at 1.64 Å and 3 Hf at 2.22 and 2.24 (×2) Å. Of the host's atoms, these have drawn apart: Hf–S from 2.55 to 3.45 Å and Hf–S from 2.55 to 3.46 Å."}, "run_times": ["r²SCAN+rVV10 single point in our DFT code (36 atoms): 14 s on 4 vCPUs (AMD EPYC).", "r²SCAN+rVV10 rough relaxations of the search, up to eight in turn, in our DFT code, 16 runs (37 atoms): 111 to 1,516 s each on 4 vCPUs (AMD EPYC, AMD EPYC 9755, Intel Xeon).", "relaxations with a learned potential, and not DFT (37 atoms): 11 s on one shared H100.", "r²SCAN+rVV10 single point in our DFT code, 5 runs (108 to 109 atoms): 45 to 223 s each on 16 vCPUs (AMD EPYC, AMD EPYC 9755, Intel Xeon 6975P-C).", "r²SCAN+rVV10 relaxation in our DFT code, 8 runs (109 atoms): 205 to 753 s each on 16 vCPUs (AMD EPYC 9755, Intel Xeon 6975P-C).", "HSE06 single point in our DFT code (108 atoms): 14 s on one H200.", "HSE06 relaxation in our DFT code, 9 runs (109 atoms): 18 to 38 s each on one H100.", "r²SCAN+rVV10 search for a lower electronic state in our DFT code, 4 runs (109 atoms): 493 to 607 s each on 16 vCPUs (AMD EPYC 9755, Intel Xeon 6975P-C).", "HSE06 search for a lower electronic state in our DFT code, 4 runs (109 atoms): 49 to 75 s each on one H100.", "screened hybrid single point in our DFT code (108 atoms): 819 s on 16 vCPUs (AMD EPYC).", "screened hybrid single point with a search for a lower electronic state in our DFT code, 3 runs (109 atoms): 63 to 205 s each on one H100.", "rev-vdW-DF2 single point in our DFT code (108 atoms): 36 s on 16 vCPUs (AMD EPYC).", "rev-vdW-DF2 relaxation with a search for a lower electronic state in our DFT code, 3 runs (109 atoms): 189 to 501 s each on 16 vCPUs (AMD EPYC 9755).", "r²SCAN+rVV10 spin–orbit single point in our DFT code (108 atoms): 107 s on 32 vCPUs (AMD EPYC).", "r²SCAN+rVV10 spin–orbit single point with a search for a lower electronic state in our DFT code, 3 runs (109 atoms): 25 to 52 s each on one H100."]}